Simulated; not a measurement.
{"formula": "Ga2Ge2O7", "space_group": "P2_1/c", "property": "orbital make-up of the electronic states", "method": {"name": "r²SCAN, with Löwdin's projections of the states", "program": "our DFT code", "known_error": "In our tests on 61 crystals, our DFT code and VASP agreed within 0.05 eV on a centre and 1 point on a share nine times in ten, but another choice of orbitals often changes a share by 10 to 60% of itself, and typically moves a centre by 0.1 eV, or by 0.3 for an early metal's d and 0.7 for a metal's p."}, "notes": ["Our DFT code projects the states on free atoms' orbitals, made orthogonal by Löwdin's method, and our own script averages over energy, so counts and shares are approximate.", "A shell's centre is the mean energy of the middle 80% of its filled states, over all its element's atoms, and its marks are the means around their 10% and 90% points. Its count includes its share of the bonds, so a formally empty shell has one too.", "What a shell has below the lowest energy that is counted, as in the 2s bands of N, O and F, is left out, so its count can be short.", "Energies are from the valence-band top, and states are counted down to −12 eV, or −17 for Ga 4s and Ge 4s. A shell may have gaps between its marks, so its centre is a mean and needn't be a level. Weight in a distant band can pull a mark far out, and the centre too.", "The shares of the highest filled and the lowest empty state are means over any states that are degenerate with them. Those within 0.3 eV can differ, since a flatter band nearby can outweigh that state.", "The rest of the states lies in shells that aren't named, such as most elements' outer s, or in no orbital, as between the atoms.", "The remaining notes are on the crystal's structure and ground state.", "The gap in r²SCAN is typically 20 to 30% too narrow, by our tests."], "caution": "The crystal's structure or ground state is in some doubt; see the notes after the results.", "values": {"filled_shells": {"Ga 4s": {"electrons_per_atom": 0.5, "centre_eV": -5.78, "lower_mark_eV": -7.4, "upper_mark_eV": -3.5}, "Ga 4p": {"electrons_per_atom": 0.7, "centre_eV": -3.49, "lower_mark_eV": -5.6, "upper_mark_eV": -1.7}, "Ge 4s": {"electrons_per_atom": 0.5, "centre_eV": -7.33, "lower_mark_eV": -9.1, "upper_mark_eV": -4.1}, "Ge 4p": {"electrons_per_atom": 1.0, "centre_eV": -4.04, "lower_mark_eV": -6.3, "upper_mark_eV": -1.9}, "O 2p": {"electrons_per_atom": 5.0, "centre_eV": -2.35, "lower_mark_eV": -5.9, "upper_mark_eV": -0.4}}, "shares_within_0.3_eV_of_the_valence_band_top_percent": {"O 2p": 97, "Ge 4p": 1, "Ga 4p": 1, "the rest": 2}, "shares_within_0.3_eV_of_the_conduction_band_bottom_percent": {"Ga 4s": 34, "Ge 4s": 26, "O 2p": 8, "Ga 4p": 2, "Ge 4p": 1, "the rest": 27}, "shares_of_the_highest_filled_state_percent": {"O 2p": 96, "the rest": 2}, "shares_of_the_lowest_empty_state_percent": {"Ga 4s": 37, "Ge 4s": 28, "O 2p": 6, "the rest": 28}}, "structure": {"cell": {"a": 4.984, "b": 9.688, "c": 5.583, "beta": 103.08}, "sites": [["Ga", "4e", 0.3407, 0.1859, 0.6564], ["Ge", "4e", 0.1577, 0.6033, 0.323], ["O", "2a", 0, 0, 0], ["O", "4e", 0.1005, 0.2186, 0.3253], ["O", "4e", 0.3073, 0.5012, 0.1384], ["O", "4e", 0.42, 0.7096, 0.5006]], "relaxed_in": "r²SCAN", "starting_structure": "a calculated one from the Alexandria database"}, "ground_state": {"method": "r²SCAN", "program": "our DFT code", "energy_above_hull_meV_per_atom": 56, "magnetic_order": "none"}, "notes_on_the_results": {"notes": ["The remaining notes are on the crystal's structure and ground state.", "Another structure of this formula, one built by analogy in space group C2/c, lies 20 meV per atom below the crystal."]}, "run_times": {"this_property": ["Our DFT code, r²SCAN single point with density of states (22 atoms, 75 k-points, 720-point k-mesh for the density of states): 40 s on 16 vCPUs (AMD EPYC)."]}}